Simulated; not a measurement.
{"reaction": "[Fe(C₆H₅O₇)(H₂O)₃] + e⁻ ⇌ [Fe(C₆H₅O₇)(H₂O)₃]⁻", "what": "Reduction of Fe(III) with 1 × citrate, at a net charge of 0, to Fe(II), with no proton", "ligand": {"name": "citrate", "as_a_neutral_molecule": "C₆H₈O₇", "SMILES_without_its_movable_protons,_and_with_its_donors_numbered": "[O-:1]C(CC([O-:4])=[O:5])(CC([O-:6])=[O:7])C([O-:2])=[O:3]"}, "about": "An equilibrium in water at 25 °C and infinite dilution, of the sort that decides what wet etches, cleans and polishes dissolve and keep in solution. A complex here has one central atom, and is given in its lowest form found, with whatever number of bound waters that has. Ions and ligands are crossed to fill series, so many of these species would really precipitate, polymerise or react further, or form too slowly to be seen, and none of that is considered.", "series": ["Reduction of M(III) with 1 × citrate, at a net charge of 0, to M(II), with no proton", "Reduction of Fe(III) with 1 × L, at a net charge of 0, to Fe(II), with no proton", "Reduction of Fe(III) with n × citrate, at a net charge of +3 − 3n, to Fe(II), with no proton", "Reduction of Fe(III) with 1 × citrate, at a net charge of q, to Fe(II), with no proton"], "method": {"solvent": "There are two models of the water, both inside a continuum. The fuller one gives each solute 12 explicit outer waters, beyond any that are bound to its centre. The other has no outer waters. The continuum has no hydrogen bonds, and hydrates small or highly charged ions too weakly, so without outer waters a reaction that neutralises charge is often too favourable by many powers of ten.", "structures": "The learned potential OrbMol-v2, with a cheap continuum and corrections from DFT, searched the number of bound waters, the donors, the protons' places, the shape and the conformation. The lowest forms were then relaxed in B3LYP-D4 by PySCF, in C-PCM water with SMD's radii, with def2-SVP on H to F, def2-TZVP on heavier atoms (less the main groups' f functions), and diffuse functions on N, chalcogens and halogens. They were ranked by their free energy in ωB97M-V, the main method, less 8 kJ/mol for each bound water, which is our estimate of its gain from outer waters. The lowest was given outer waters, as were any close second and any likely form with one or two more bound waters, which may last only among outer ones. The lowest of those was then taken, by that method and the potential's vibrations, or by DFT's own where those were in doubt. It's used in every method. The model with no outer waters uses the form from which that cluster was begun, which needn't be its own lowest. Except under its clusters, a species is described below as it is with no outer waters.", "outer_waters": "The learned potential searched about 250 arrangements of the outer waters on that form, and B3LYP-D4 relaxed the whole of the likeliest cluster in which the solute keeps its protons and ligands. Its vibrations are from one-sided differences of DFT's forces, less the potential's estimate of their anharmonic error. A solute X has the chemical potential of X(H₂O)₁₂, less that of (H₂O)₁₂ at a twelfth of the liquid's concentration. One minimum so stands for the liquid's many arrangements. Bound waters may come off as it relaxes, which leaves more than 12 outer ones, and those further ones are subtracted at water's own chemical potential. The solute's conformation isn't searched again among the waters, so it may keep an inner hydrogen bond that they would really open. A free ligand, or an ion with only water's ligands, usually has the mean of two or three independent searches. Any CCSD(T) value with outer waters is ωB97M-V's, plus what CCSD(T) changes in the reaction without them, in which each proton is for this counted as H₃O⁺ less H₂O. There is none if a species has another form among the waters.", "free_energies": "All methods share the terms for nuclear motion: a rigid rotor with B3LYP-D4's unscaled harmonic vibrations, from differences of its forces, with Grimme's free-rotor entropy for modes under about 100 cm⁻¹. Small imaginary wavenumbers, which waters' nearly free turns often give, count as real. The terms include the spin's multiplicity and the symmetry number, which for a complex and its clusters is that of its donors on the nearest ideal polyhedron, halved if it's chiral and its ligand isn't. A linear complex has the whole molecule's, if that is larger. Other forms, conformers and orbital degeneracy aren't counted. Solutes are at 1 mol/L, and water is the pure liquid.", "stand_ins": "So it searched again, with a closed-shell element standing in for the centre, for the forms of [Fe(C₆H₅O₇)(H₂O)₃], and for the forms and outer waters of [Fe(C₆H₅O₇)(H₂O)₃]⁻. DFT relaxed both results with the real element, and the second was taken if it was clearly lower or a new form.", "energies": "Final energies are single points by PySCF, in the def2-TZVPD basis with density fitting, in SMD's continuum of water at 25 °C, with SMD18's radii for Br and I and at least 2 Å for each metal. Elements past Kr have def2's scalar-relativistic core potentials, and there is no other relativity, no spin–orbit coupling and no counterpoise correction. The second continuum is C-PCM, with 1.2 times the van der Waals radii (1.32 Å for H, and at least 2.4 Å for metals) and no surface tensions. The values in a vacuum are on the same structures. There most ions with two or more negative charges don't bind their last electrons, which only the basis holds in. Open shells are unrestricted. Several fillings of the centre's open shell were tried where its levels lie close.", "water": "With outer waters, a water molecule's chemical potential is the step from (H₂O)₁₂ to (H₂O)₁₃, by the means of about 16 searches of each. Without them, it's that of one molecule in the continuum, at 55.34 mol/L.", "protons": "With outer waters, the proton's chemical potential is calculated, as the step from (H₂O)₁₂ to H⁺(H₂O)₁₂. Without them it isn't calculated: its hydration free energy is −1112.5 kJ/mol, which Tissandier and colleagues derived from measurements (as given by Kelly, Cramer and Truhlar, J. Phys. Chem. B 111, 408).", "electrons": "The electron is at the standard hydrogen electrode, with H₂ gas at 1 bar calculated in the same method.", "properties": "Charges, spins and Wiberg's bond orders are of ωB97M-V's orbitals in SMD, in intrinsic atomic orbitals that are built on the free atoms' Hartree–Fock orbitals. The frontier levels are that calculation's too, where the lowest empty one is often a diffuse state, and the dipole is about the centre of mass.", "tests": "Of 464 species that were searched again with twice the starts, 13 came out over 14 kJ/mol lower with outer waters, which is 2.5 powers of ten in a constant, and 13 as much higher. The largest fall was 25 kJ/mol. Of 925 searches of outer waters on ions that had several, 1 ended over 25 kJ/mol above their middle one, or the lower of two. Such a stray is left out, but wouldn't be noticed in a complex with a ligand, which nearly always has only one. In 189 reactions with no outer waters, ωB97M-V/def2-QZVPPD was 2.9 kJ/mol from the main method on average (4.2% of their free energies' mean size). In 189 reactions with no outer waters, ωB97M-V by Psi4 was 0.9 kJ/mol from the main method on average (1.3% of their free energies' mean size).", "runs": "The runs below include those on rival forms, whose warnings needn't apply to the forms that are used."}, "results": [{"model": "with 12 outer waters", "equation": "[Fe(C₆H₅O₇)(H₂O)₃] + e⁻ ⇌ [Fe(C₆H₅O₇)(H₂O)₃]⁻", "known_error": "Against 76 potentials that were measured, or follow from measured constants, ωB97M-V's values with 12 outer waters were 0.20 V off on average (34% of their mean size), with a mean error of +0.12. The other methods' average misses were: PBE0-D3(BJ) 0.19, r²SCAN-D4 0.31, CCSD(T) 0.08 (on 12). Between like-charged cases that differ only in the ion or the ligand, the 104 changes were off by 35% of their measured mean size, and 96% of the 83 of 0.2 V or more had the right sign. Within one oxidation state, the 46 changes were off by 14% of their measured mean size, and 100% of the 35 of 0.2 V or more had the right sign. The check of ωB97M-V, whose marks were 0.3 V, 50% and 85%, was passed. For the 5 with this case's charges, the mean error was +0.05, with a standard deviation of 0.33. For the 5 with this ion, the mean error was +0.23, with a standard deviation of 0.18. Too few have this ligand to give an error for those.", "scatter": "Independent searches of one solute's outer waters scatter by about 6 kJ/mol, which here is a standard deviation of about 0.08 in the value.", "standard potential against the hydrogen electrode, in V": {"ωB97M-V": 0.69, "PBE0-D3(BJ)": 0.57, "r²SCAN-D4": -0.01}, "agreement": "The 3 methods differ in sign, and span 0.70, or 101% of ωB97M-V's value. They share the structures and the model of the water, whose errors aren't in that spread."}, {"model": "with no outer waters", "equation": "[Fe(C₆H₅O₇)(H₂O)₃] + e⁻ ⇌ [Fe(C₆H₅O₇)(H₂O)₃]⁻", "known_error": "Against 76 potentials that were measured, or follow from measured constants, ωB97M-V's values with no outer waters were 0.47 V off on average (83% of their mean size), with a mean error of +0.43. The other methods' average misses were: PBE0-D3(BJ) 0.36, r²SCAN-D4 0.27, LC-ωPBE-D3(BJ) 0.44, CCSD(T) 0.29 (on 12). Between like-charged cases that differ only in the ion or the ligand, the 104 changes were off by 29% of their measured mean size, and 99% of the 83 of 0.2 V or more had the right sign. Within one oxidation state, the 46 changes were off by 18% of their measured mean size, and 100% of the 35 of 0.2 V or more had the right sign. The check of ωB97M-V, whose marks were 0.3 V, 50% and 85%, was missed. For the 5 with this case's charges, the mean error was +0.32, with a standard deviation of 0.23. For the 5 with this ion, the mean error was +0.36, with a standard deviation of 0.45. Too few have this ligand to give an error for those.", "standard potential against the hydrogen electrode, in V": {"ωB97M-V": 0.77, "PBE0-D3(BJ)": 0.41, "r²SCAN-D4": -0.12, "LC-ωPBE-D3(BJ)": 0.72}, "agreement": "The 4 methods differ in sign, and span 0.89, or 116% of ωB97M-V's value. They share the structures and the model of the water, whose errors aren't in that spread.", "in_another_continuum": {"ωB97M-V in C-PCM": 0.71}}], "free_energy's_parts_kJ_per_mol, with H₂ as the reductant": {"ωB97M-V energy in a vacuum": 1225.3, "ωB97M-V SMD solvation": -162.9, "the protons' cited hydration": -1112.5, "B3LYP-D4 nuclear motion, with spin and symmetry": -24.0, "total with no outer waters": -74.2, "ωB97M-V change to the model with outer waters": 7.4, "total with 12 outer waters": -66.7}, "species": [{"species": "[Fe(C₆H₅O₇)(H₂O)₃]", "spin": "sextet", "spins_tried": ["sextet"], "ωB97M-V_⟨S²⟩": 8.756, "coordination_number": 6, "shape": "octahedral", "opposite_each_other": ["H₂O and alcohol O of C₆H₅O₇", "H₂O and carboxyl O (like atom 2) of C₆H₅O₇", "H₂O and carboxyl O (like atom 4) of C₆H₅O₇"], "bonds_to_the_centre": [{"donor": "alcohol O of C₆H₅O₇", "B3LYP-D4_lengths_Å": [1.906], "ωB97M-V_bond_orders": [0.48]}, {"donor": "carboxyl O (like atom 4) of C₆H₅O₇", "B3LYP-D4_lengths_Å": [1.975], "ωB97M-V_bond_orders": [0.34]}, {"donor": "carboxyl O (like atom 2) of C₆H₅O₇", "B3LYP-D4_lengths_Å": [2.012], "ωB97M-V_bond_orders": [0.32]}, {"donor": "H₂O", "B3LYP-D4_lengths_Å": [2.114, 2.119, 2.141], "ωB97M-V_bond_orders": [0.19, 0.18, 0.18]}], "ωB97M-V_charges_e": {"Fe": 1.9, "C₆H₅O₇": -2.23, "H₂O, on average": 0.11}, "ωB97M-V_spin_on_the_centre": 4.3, "the_ligands'_movable_protons_are_on": {"carboxyl O (like atom 4)": 1}, "most_positive_proton": {"on": "O", "ωB97M-V_charge_e": 0.445, "B3LYP-D4_bond_length_Å": 0.972}, "ωB97M-V_levels_eV": {"highest filled": -9.772, "lowest empty": -1.133}, "ωB97M-V_dipole_D": 25.13, "ωB97M-V_SMD_solvation_energy_kJ_per_mol": -311.6, "B3LYP-D4_zero_point_energy_kJ_per_mol": 503.1, "symmetry_number": 0.5, "searched": {"relaxations by the learned potential": 1232, "constitutions ranked by DFT": 128, "forms that DFT began to relax": 24}, "other_forms": [{"form": "[Fe(C₆H₆O₇)(OH)(H₂O)₂]", "spin": "sextet", "shape": "octahedral", "donors": {"alcohol OH of C₆H₆O₇": 1, "carboxyl O (like atom 4) of C₆H₆O₇": 1, "carboxyl O (like atom 2) of C₆H₆O₇": 1, "H₂O": 2, "OH": 1}, "the_ligands'_movable_protons_are_on": {"alcohol O, bound to the centre": 1, "carboxyl O (like atom 4)": 1}, "free_energy_above_it_with_no_outer_waters_kJ_per_mol": {"ωB97M-V": 13.6, "PBE0-D3(BJ)": 19.0, "r²SCAN-D4": 18.7, "LC-ωPBE-D3(BJ)": 16.4}}], "B3LYP-D4_harmonic_wavenumbers_cm⁻¹": "46 53 70 73 76 81 84 100 108 119 143 153 155 186 208 220 229 258 270 294 315 320 325 339 343 376 400 405 432 455 518 543 565 585 587 593 611 619 676 718 740 823 842 895 899 915 936 949 1058 1090 1159 1198 1261 1292 1307 1337 1350 1353 1389 1397 1454 1569 1573 1576 1630 1676 1749 2996 3058 3061 3123 3158 3730 3738 3741 3808 3813 3820", "B3LYP-D4_atoms_Å": "Fe 0.000 0.000 0.000; O 1.335 -0.367 1.309; C 2.319 0.652 1.273; C 3.277 0.410 0.090; C 2.660 0.224 -1.296; O 1.381 0.031 -1.411; O 3.405 0.231 -2.282; C 3.108 0.649 2.594; C 2.254 0.733 3.844; O 1.081 0.111 3.803; O 2.617 1.299 4.863; C 1.585 2.015 1.060; O 0.418 1.901 0.512; O 2.110 3.084 1.368; H 3.839 -0.516 0.298; H 4.016 1.222 0.025; H 3.659 -0.304 2.658; H 3.843 1.462 2.613; O -0.492 -2.040 -0.255; O -1.403 0.537 -1.494; O -1.684 0.100 1.318; H 0.948 -0.255 2.872; H -1.428 -2.270 -0.390; H -0.160 -2.649 0.426; H -1.210 0.284 -2.412; H -2.339 0.324 -1.340; H -1.922 -0.734 1.758; H -1.587 0.757 2.028", "forms_compared_with_outer_waters": {"about": "Each is from its own search, and as DFT left it. Their free energies are by ωB97M-V and the learned potential's vibrations, and are unsure by about 10 kJ/mol. ", "forms": [{"form": "[Fe(C₆H₅O₇)(H₂O)₃]", "spin": "sextet", "shape": "octahedral", "donors": {"alcohol O of C₆H₅O₇": 1, "carboxyl O (like atom 4) of C₆H₅O₇": 1, "carboxyl O (like atom 2) of C₆H₅O₇": 1, "H₂O": 3}, "the_ligands'_movable_protons_are_on": {"carboxyl O (like atom 4)": 1}, "free_energy_kJ_per_mol": 0}, {"form": "[Fe(C₆H₆O₇)(OH)(H₂O)₂]", "spin": "sextet", "shape": "octahedral", "donors": {"alcohol OH of C₆H₆O₇": 1, "carboxyl O (like atom 4) of C₆H₆O₇": 1, "carboxyl O (like atom 2) of C₆H₆O₇": 1, "H₂O": 2, "OH": 1}, "the_ligands'_movable_protons_are_on": {"alcohol O, bound to the centre": 1, "carboxyl O (like atom 4)": 1}, "free_energy_kJ_per_mol": 13}]}, "its_clusters_with_outer_waters": [{"hydrogen_bonds_given_to_the_outer_waters": 6, "hydrogen_bonds_taken_from_them": 6, "ωB97M-V_charge_on_them_e": 0.1, "B3LYP-D4_bonds_to_the_centre_Å": {"alcohol O of C₆H₅O₇": [1.954], "carboxyl O (like atom 4) of C₆H₅O₇": [1.983], "carboxyl O (like atom 2) of C₆H₅O₇": [2.037], "H₂O": [2.017, 2.1, 2.104]}, "ωB97M-V_chemical_potential_less_that_with_no_outer_waters_kJ_per_mol": -38.6}], "the_first_cluster's_B3LYP-D4_atoms_Å": "Fe 0.000 0.000 0.000; O 1.498 -0.331 1.210; C 2.486 0.671 1.053; C 3.335 0.391 -0.204; C 2.579 0.194 -1.513; O 1.305 0.010 -1.492; O 3.215 0.185 -2.582; C 3.390 0.695 2.297; C 2.648 0.808 3.613; O 1.464 0.225 3.683; O 3.120 1.376 4.591; C 1.747 2.033 0.875; O 0.537 1.913 0.447; O 2.304 3.110 1.105; H 3.895 -0.543 -0.028; H 4.079 1.186 -0.350; H 3.941 -0.260 2.335; H 4.128 1.503 2.236; O -0.464 -2.035 -0.263; O -1.405 0.508 -1.355; O -1.459 0.087 1.507; H 1.243 -0.153 2.768; H -1.409 -2.215 -0.047; H 0.125 -2.607 0.305; H -1.230 0.743 -2.308; H -2.378 0.589 -1.141; H -2.147 -0.602 1.349; H -1.956 0.951 1.533; O -2.925 2.342 1.355; H -2.387 3.034 0.892; H -3.302 2.762 2.142; O 1.191 -0.498 -4.480; H 1.934 -0.224 -3.896; H 0.802 -1.271 -4.009; O 1.448 -3.047 1.294; H 1.727 -2.101 1.329; H 2.145 -3.503 0.798; O -0.872 1.172 -3.877; H -1.580 0.918 -4.489; H -0.086 0.618 -4.140; O -2.001 3.600 -2.803; H -1.695 3.720 -1.872; H -1.454 2.874 -3.163; O -3.956 0.729 -0.668; H -4.269 1.314 -1.404; H -3.791 1.333 0.090; O -1.237 3.856 -0.148; H -0.577 3.133 -0.014; H -0.743 4.634 0.194; O 0.790 5.469 0.902; H 1.329 4.648 0.997; H 0.687 5.804 1.806; O -4.464 2.401 -2.753; H -5.141 3.084 -2.626; H -3.600 2.890 -2.772; O -3.137 -1.763 0.390; H -3.606 -1.051 -0.097; H -3.822 -2.330 0.774; O 0.060 -2.619 -3.031; H -0.140 -2.392 -2.098; H -0.775 -2.953 -3.390; O 1.658 1.371 6.984; H 2.139 1.350 6.127; H 0.834 0.893 6.809"}, {"species": "[Fe(C₆H₅O₇)(H₂O)₃]⁻", "spin": "quintet", "spins_tried": ["quintet"], "ωB97M-V_⟨S²⟩": 6.006, "coordination_number": 6, "shape": "octahedral", "opposite_each_other": ["H₂O and alcohol OH of C₆H₅O₇", "H₂O and carboxyl O (like atom 2) of C₆H₅O₇", "H₂O and carboxyl O (like atom 4) of C₆H₅O₇"], "bonds_to_the_centre": [{"donor": "carboxyl O (like atom 4) of C₆H₅O₇", "B3LYP-D4_lengths_Å": [2.058], "ωB97M-V_bond_orders": [0.22]}, {"donor": "carboxyl O (like atom 2) of C₆H₅O₇", "B3LYP-D4_lengths_Å": [2.105], "ωB97M-V_bond_orders": [0.19]}, {"donor": "alcohol OH of C₆H₅O₇", "B3LYP-D4_lengths_Å": [2.151], "ωB97M-V_bond_orders": [0.15]}, {"donor": "H₂O", "B3LYP-D4_lengths_Å": [2.17, 2.184, 2.193], "ωB97M-V_bond_orders": [0.15, 0.14, 0.14]}], "ωB97M-V_charges_e": {"Fe": 1.41, "C₆H₅O₇": -2.66, "H₂O, on average": 0.08}, "ωB97M-V_spin_on_the_centre": 3.77, "the_ligands'_movable_protons_are_on": {"alcohol O, bound to the centre": 1}, "most_positive_proton": {"on": "O", "ωB97M-V_charge_e": 0.433, "B3LYP-D4_bond_length_Å": 0.971}, "ωB97M-V_levels_eV": {"highest filled": -8.228, "lowest empty": 0.619}, "ωB97M-V_dipole_D": 25.88, "ωB97M-V_SMD_solvation_energy_kJ_per_mol": -474.4, "B3LYP-D4_zero_point_energy_kJ_per_mol": 498.5, "symmetry_number": 0.5, "searched": {"relaxations by the learned potential": 1232, "constitutions ranked by DFT": 128, "forms that DFT began to relax": 30}, "other_forms": [{"form": "[Fe(C₆H₅O₇)(H₂O)₂]⁻", "spin": "quintet", "shape": "trigonal bipyramidal", "donors": {"alcohol OH of C₆H₅O₇": 1, "carboxyl O (like atom 4) of C₆H₅O₇": 1, "carboxyl O (like atom 2) of C₆H₅O₇": 1, "H₂O": 2}, "the_ligands'_movable_protons_are_on": {"alcohol O, bound to the centre": 1}, "free_energy_above_it_with_no_outer_waters_kJ_per_mol": {"ωB97M-V": 16.8, "PBE0-D3(BJ)": 10.4, "r²SCAN-D4": 14.8, "LC-ωPBE-D3(BJ)": 9.2}}, {"form": "[Fe(C₆H₅O₇)(H₂O)₄]⁻", "spin": "quintet", "shape": "octahedral", "donors": {"carboxyl O (like atom 4) of C₆H₅O₇": 2, "H₂O": 4}, "the_ligands'_movable_protons_are_on": {"alcohol O": 1}, "free_energy_above_it_with_no_outer_waters_kJ_per_mol": {"ωB97M-V": 39.3, "PBE0-D3(BJ)": 42.6, "r²SCAN-D4": 35.3, "LC-ωPBE-D3(BJ)": 49.5}}], "B3LYP-D4_harmonic_wavenumbers_cm⁻¹": "38 49 57 60 66 76 88 93 102 109 119 127 131 164 172 192 199 224 245 272 276 299 306 315 324 335 363 390 412 419 456 502 519 528 543 545 577 621 683 728 752 829 843 889 914 944 955 959 1071 1090 1170 1198 1276 1306 1317 1377 1394 1398 1416 1419 1459 1580 1581 1582 1588 1604 1625 2956 3052 3055 3122 3151 3748 3755 3757 3824 3829 3832", "B3LYP-D4_atoms_Å": "Fe 0.000 0.000 0.000; O -1.149 1.440 1.111; C -2.478 1.393 0.563; C -3.192 2.710 0.911; C -2.430 3.965 0.465; O -3.082 4.981 0.132; O -1.154 3.905 0.494; C -3.215 0.203 1.192; C -2.619 -1.201 1.043; O -1.409 -1.353 0.647; O -3.350 -2.162 1.357; C -2.402 1.209 -0.987; O -1.298 0.777 -1.464; O -3.414 1.462 -1.665; H -4.205 2.717 0.492; H -3.287 2.765 2.009; H -4.245 0.173 0.809; H -3.291 0.389 2.277; O 1.426 1.560 -0.586; O 1.410 -0.535 1.581; O 1.023 -1.395 -1.311; H 1.703 -1.460 1.612; H 2.196 1.628 0.001; H 1.772 -1.897 -0.953; H -0.861 2.395 0.947; H 1.031 2.447 -0.592; H 0.471 -2.046 -1.771; H 1.119 -0.329 2.483", "its_clusters_with_outer_waters": [{"hydrogen_bonds_given_to_the_outer_waters": 6, "hydrogen_bonds_taken_from_them": 9, "ωB97M-V_charge_on_them_e": -0.23, "B3LYP-D4_bonds_to_the_centre_Å": {"carboxyl O (like atom 4) of C₆H₅O₇": [2.106], "carboxyl O (like atom 2) of C₆H₅O₇": [2.133], "alcohol OH of C₆H₅O₇": [2.224], "H₂O": [2.11, 2.138, 2.174]}, "ωB97M-V_chemical_potential_less_that_with_no_outer_waters_kJ_per_mol": -38.3}], "the_first_cluster's_B3LYP-D4_atoms_Å": "Fe 0.000 0.000 0.000; O -1.143 1.336 1.362; C -2.502 1.354 0.890; C -3.183 2.648 1.374; C -2.445 3.928 0.979; O -3.086 4.950 0.682; O -1.157 3.867 1.010; C -3.218 0.136 1.483; C -2.555 -1.225 1.313; O -1.488 -1.351 0.631; O -3.111 -2.200 1.880; C -2.520 1.285 -0.668; O -1.423 0.990 -1.243; O -3.596 1.503 -1.256; H -4.219 2.684 1.018; H -3.207 2.623 2.476; H -4.234 0.065 1.065; H -3.341 0.293 2.566; O 1.427 1.484 -0.461; O 1.479 -0.933 1.292; O 0.505 -1.348 -1.581; H 1.875 -1.710 0.827; H 2.076 1.625 0.265; H 1.277 -1.940 -1.546; H -0.843 2.292 1.283; H 1.090 2.380 -0.736; H 0.340 -1.038 -2.496; H 1.121 -1.281 2.161; O 1.610 2.383 4.013; H 2.132 2.028 3.259; H 1.214 3.223 3.680; O -1.281 -3.779 3.141; H -1.682 -4.302 3.850; H -2.024 -3.288 2.709; O 0.407 3.858 -1.186; H -0.191 4.001 -0.411; H 1.029 4.600 -1.171; O 2.958 1.282 1.823; H 3.921 1.177 1.831; H 2.583 0.371 1.723; O 0.362 4.697 3.129; H 0.955 5.393 2.809; H -0.195 4.458 2.350; O 2.138 -3.123 -0.193; H 2.836 -3.775 -0.037; H 1.282 -3.557 0.064; O -3.630 0.549 -3.885; H -2.700 0.295 -4.033; H -3.625 0.912 -2.969; O -0.370 -3.903 0.452; H -0.516 -4.181 1.377; H -0.789 -3.009 0.435; O -5.357 -1.916 3.423; H -4.552 -2.012 2.857; H -5.674 -2.822 3.553; O -0.718 0.032 -3.664; H -0.215 0.691 -4.165; H -1.017 0.500 -2.843; O 0.540 -1.728 3.640; H -0.138 -2.434 3.536; H 0.051 -0.895 3.859; O -0.602 0.728 4.031; H 0.199 1.304 4.108; H -0.910 0.907 3.117"}], "run_times": ["a search by a learned potential (OrbMol-v2, with a cheap continuum), with single points by B3LYP-D4 in C-PCM water in PySCF, 2 runs (34 atoms): 2,028 to 2,077 s each on 16 vCPUs (AMD EPYC).", "relaxation of the likeliest forms by B3LYP-D4 in C-PCM water, in PySCF, 8 runs (28 to 34 atoms): 380 to 4,473 s each on 16 vCPUs (AMD EPYC, Intel Xeon).", "a search by a learned potential (OrbMol-v2, with a cheap continuum), with single points and forces by B3LYP-D4 in C-PCM water in PySCF, 3 runs (34 atoms): 2,081 to 3,134 s each on 16 vCPUs (AMD EPYC).", "a search by a learned potential (OrbMol-v2, with a cheap continuum and a closed-shell stand-in for the centre), with single points and forces by B3LYP-D4 in C-PCM water in PySCF, 2 runs (34 atoms): 2,240 to 2,406 s each on 16 vCPUs (AMD EPYC).", "a search by a learned potential (OrbMol-v2, with a cheap continuum), with single points by B3LYP-D4 in C-PCM water in PySCF (3 atoms): 18 s on 8 vCPUs (AMD EPYC).", "relaxation of the likeliest forms by B3LYP-D4 in C-PCM water, in PySCF (3 atoms): 17 s on 4 vCPUs (AMD EPYC).", "vibrations by B3LYP-D4 in C-PCM water, in PySCF, 2 runs (2 to 3 atoms): 5 to 7 s each on 4 vCPUs (AMD EPYC).", "def2-TZVPD single points in PySCF, in four functionals in SMD water, and in ωB97M-V also in C-PCM and a vacuum, 2 runs (2 to 3 atoms): 5 to 11 s each on 4 vCPUs (AMD EPYC).", "def2-TZVPD single points in PySCF, in four functionals in SMD water, and in ωB97M-V also in C-PCM and a vacuum, 12 runs (25 to 31 atoms): 1,316 to 2,408 s each on 8 vCPUs (AMD EPYC, Intel Xeon).", "def2-TZVPD single points in PySCF, in four functionals in SMD water, and in ωB97M-V also in C-PCM and a vacuum, 2 runs (34 atoms): 1,315 to 1,506 s each on 16 vCPUs (AMD EPYC, Intel Xeon).", "vibrations by B3LYP-D4 in C-PCM water, in PySCF, 4 runs (28 to 31 atoms): 858 to 2,105 s each on 32 vCPUs (AMD EPYC, Intel Xeon).", "a search of outer waters by a learned potential (OrbMol-v2, with a cheap continuum), 3 runs (64 atoms): 1,052 to 1,410 s each on 32 vCPUs (AMD EPYC, Intel Xeon).", "relaxation with outer waters by B3LYP-D4 in C-PCM water, in PySCF, 4 runs (64 atoms): 1,851 to 6,446 s each on 32 vCPUs (AMD EPYC, Intel Xeon).", "def2-TZVPD single points in PySCF, in three functionals in SMD water, 3 runs (64 atoms): 1,375 to 1,892 s each on 60 vCPUs (AMD EPYC, Intel Xeon).", "vibrations with outer waters by B3LYP-D4 in C-PCM water, in PySCF, 12 runs (64 atoms): 3,095 to 5,368 s each on 32 vCPUs (AMD EPYC, Intel Xeon).", "a search by a learned potential (OrbMol-v2, with a cheap continuum and a closed-shell stand-in for the centre), with single points by B3LYP-D4 in C-PCM water in PySCF (31 atoms): 1,736 s on 16 vCPUs (Intel Xeon).", "vibrations by B3LYP-D4 in C-PCM water, in PySCF (25 atoms): 1,393 s on 16 vCPUs (AMD EPYC).", "a search of outer waters by a learned potential (OrbMol-v2, with a cheap continuum), with a closed-shell stand-in for the centre (64 atoms): 2,283 s on 32 vCPUs (AMD EPYC).", "relaxation by B3LYP-D4 in C-PCM water, in PySCF (2 atoms): 17 s on 4 vCPUs (AMD EPYC)."]}